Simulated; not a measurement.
{"formula": "Ba(ClO4)2·3H2O", "space_group": "P6_3/m", "property": "lattice thermal conductivity", "of": {"temperature_K": 300}, "method": {"name": "the phonons' Boltzmann equation with three-phonon, four-phonon and isotope scattering, and wave-like tunnelling between branches, on forces from r²SCAN", "program": "The DFT code, phono3py 4.13 and FourPhonon 1.3, with our own scripts for the force constants", "known_error": "In our tests near 300 K, some in PBEsol, crystals that were too anharmonic for this method or had imaginary modes came out at 0.3 to 4 times the measured value."}, "notes": ["An element's sites are numbered in the order in which the structure lists them.", "Wavevectors q are in the reciprocal axes of the conventional cell.", "The remaining notes are on the crystal's structure and ground state.", "The gap in r²SCAN is typically 20 to 30% too narrow, by our tests."], "caution": "Some of these results are doubtful; see the notes after them.", "values": {"conductivity_W_per_m_K": null}, "structure": {"cell": {"a": 7.257, "c": 9.651}, "sites": [["Ba", "2b", 0, 0, 0], ["H", "6h", 0.0427, 0.3108, 0.25], ["H", "6h", 0.3991, 0.2004, 0.25], ["Cl", "4f", "1/3", "2/3", 0.0329], ["O", "4f", "1/3", "2/3", 0.6167], ["O", "6h", 0.2541, 0.0831, 0.25], ["O", "12i", 0.1762, 0.718, 0.0833]], "relaxed_in": "r²SCAN", "starting_structure": "a measured one from the Crystallography Open Database"}, "ground_state": {"method": "r²SCAN", "program": "dft", "energy_above_hull_meV_per_atom": 47, "magnetic_order": "none"}, "notes_on_the_results": {"notes": ["The conductivity isn't settled, since at 300 K the calculated widths of its phonons are on average 78.4% of their frequencies, counting none as over 100%, and we trust this perturbation theory only up to 8%. Without four-phonon scattering, whose calculated rates are unsure once they are so high, the mean width would be 13.8%. The fitted force constants give no imaginary phonon.", "The solution itself came to 2.24 W/(m K), as a mean over directions. That and the figures below may be far off, and count as no values. In our tests, crystals that were too anharmonic mostly came out at 0.4 to 0.9 times their measured conductivities, but CuI at 4 times. The force constants were fitted to the forces in 36 randomly displaced supercells, with Born charges found by perturbation theory with r²SCAN.", "By direction, the solution came to 2.87 W/(m K) in the plane of a and b, and 0.98 along c.", "The heat capacity is 2.27 MJ/(m³ K). In displacements as large as classical thermal motion's, the cubic forces are 16% of the harmonic ones. The strongest bonds set that figure, which says little of a loosely held atom. Over all the modes, most of which carry little heat, the phonons' widths are on average 78.4% of their frequencies, and would be 13.8% without four-phonon scattering. Four-phonon collisions make 80% of the scattering of those that carry the heat.", "Half of the heat is carried by phonons below 57 cm⁻¹, and nine tenths below 170, in a spectrum that reaches 3767 and whose widest gap runs from 1651 to 3696. Half is carried by free paths of over 0.18 nm, in modes that hold 1.8% of the heat capacity. Half is carried by phonons that are faster than 1.8 km/s, and half by those that live longer than 0.10 ps. These medians follow whichever modes still carry the heat, so more scattering can raise them. Those figures are of the mean over directions. In the worst one, half of the heat is carried by modes that hold 1.0% of the heat capacity, and the carriers' velocities have a median component that way of 1.8 km/s, and their lifetimes a median of 0.10 ps. In the best, those are 0.80%, 1.2 km/s and 0.09 ps.", "By frequency, in steps of 100 cm⁻¹ from zero, the shares of the heat are 83, 11, 0, 0, 0 and 1%, with 5% above 600. By branch, counted from the lowest at each wavevector, the first 6 carry 2, 4, 6, 17, 27 and 6%, and the other 114 together 39%.", "These are the 8 modes with the largest shares of the heat on this mesh of 125 wavevectors, each with its number of equivalent wavevectors, its frequency, speed and lifetime, and their joint share: branch 5 at q = (0, 0, 1/5), ×2, 31 cm⁻¹, 4.2 km/s, 0.54 ps, 8.0%; branch 4 at q = (1/5, 0, 2/5), ×12, 34 cm⁻¹, 2.4 km/s, 0.29 ps, 7.9%; branch 5 at q = (0, 0, 2/5), ×2, 57 cm⁻¹, 3.3 km/s, 0.69 ps, 5.8%; branch 4 at q = (1/5, 0, 1/5), ×12, 31 cm⁻¹, 2.5 km/s, 0.10 ps, 4.1%; branch 5 at q = (1/5, 0, 0), ×6, 41 cm⁻¹, 3.5 km/s, 0.07 ps, 3.6%; branch 8 at q = (1/5, 0, 1/5), ×12, 68 cm⁻¹, 2.6 km/s, 0.11 ps, 3.3%; branch 5 at q = (1/5, 0, 2/5), ×12, 58 cm⁻¹, 2.7 km/s, 0.07 ps, 2.5%; branch 4 at q = (1/5, 1/5, 1/5), ×12, 40 cm⁻¹, 1.7 km/s, 0.14 ps, 2.0%. The modes nearest Γ also stand for the longer waves that the mesh misses, so their shares, and those of the lowest frequencies, depend on the mesh. The four-phonon rates are sampled at random, so the lifetime and share of a mode that is scattered mostly that way can be far off.", "It would be 12% higher without four-phonon scattering, the same with one isotope of each element, and the same by relaxation times. Tunnelling between modes gives 99% of it, or 2.2 W/(m K), which is left out of the shares of the heat above. In grains of 100 nm, whose walls scatter every phonon, it is 2.24 W/(m K), or 100% as much. That includes 2.2 W/(m K) of tunnelling, which was calculated again with the walls' scattering added to the modes' widths. Of the heat in those grains, tunnelling aside, half is carried below 57 cm⁻¹ and nine tenths below 170, and the lowest three branches carry 12%. With tunnelling, the conductivity within such a grain is 2.87 W/(m K) along a, 2.87 along b and 0.98 along c. Tunnelling isn't calculated again for the mean values without four-phonon scattering and with one isotope of each element, but is held at 2.2 W/(m K).", "By the fitted force constants, the lowest optical mode at Γ is 10 cm⁻¹, moving the atoms mostly perpendicular to c, with 61% of its kinetic energy on Ba and 27% on O (21% on O3); and the lowest mode of the waves that double the cell, at A, is 15 cm⁻¹, moving the atoms mostly perpendicular to c, with 54% of its kinetic energy on Ba, 31% on O (19% on O3) and 13% on Cl. Under 40 cm⁻¹ the fit can be off by tens of cm⁻¹, and can hide a weak instability. A mode can be low because its atoms are heavy, so these shares needn't show which atom is held most loosely.", "At 300 K its phonons are strongly damped. Heat then also shifts their frequencies, which is left out, and can change the value by a third or more. The widths and the four-phonon share may be too high, and the conductivity too low, since the crystal has stiff bonds, with phonons up to 3767 cm⁻¹, and where such bonds swing, as in a molecular ion, this method can overstate four-phonon scattering. Hydrogen's zero-point motion is large, and its effect on the force constants is left out. In our test, r²SCAN gave LiH 1.5 times its measured conductivity, and NaH 3 times a pressed pellet's.", "In its harmonic spectrum, by frozen waves, a mode at Γ or on the zone's boundary is too soft, beside the calculation's noise, to be sure of its frequency or that it's real."]}, "run_times": {"this_property": ["Drawing of randomly displaced supercells: 3 s on 4 vCPUs (AMD EPYC).", "r²SCAN single point, 36 runs: from 7 s (120 atoms, 2 k-points) to 41 s (160 atoms, 4 k-points) on 16 vCPUs, summing to 9.1 min.", "r²SCAN single point, 4 runs (120 atoms, 1 k-point): 12 to 15 s each on 4 vCPUs (AMD EPYC), summing to 52 s.", "r²SCAN DFPT permittivity and Born charges with their ground state (40 atoms, 48 k-points, further k-points of its own for the field's response): 18 s on 16 vCPUs (AMD EPYC).", "phono3py and FourPhonon, phonon Boltzmann transport with three-phonon scattering and randomly sampled four-phonon processes, after a fit of force constants to given forces (40 atoms, 125 three-phonon q-points): 6.5 min on 16 vCPUs (AMD EPYC).", "Together these used 4.3 vCPU-hours."]}}